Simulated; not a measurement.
{"formula": "HfPtSi", "space_group": "F-43m", "property": "effective masses", "method": {"name": "r²SCAN without spin–orbit coupling or phonons, as the bare bands' conductivity masses, averaged over each edge's carriers at 300 K", "program": "The DFT code and BoltzTraP2 26.3.1", "known_error": "In our tests against HSE06 with spin–orbit coupling, r²SCAN's mean masses were 8% off for the electrons of 12 semiconductors and 13% off for the holes of nine, which were mostly too light."}, "notes": ["The distance to the next band is the least at one k-point, among the states within 0.1 eV of the edge.", "Spin–orbit coupling on its heavy atoms can change the masses markedly.", "Spin–orbit coupling splits a degenerate valence top, and in our tests on nine cubic crystals made the holes' density-of-states mass 1.8 times lighter.", "The remaining notes are on the crystal's structure and ground state.", "In an intermetallic compound, boride, carbide or silicide of a transition metal, the gap in r²SCAN can be too wide as well as too narrow.", "With spin–orbit coupling a gap in r²SCAN is usually too narrow, so it needn't be nearer the real one than the gap without."], "values": {"electron_mass_mₑ": 1.0, "electron_density_of_states_mass_mₑ": 2.3, "effective_density_of_conduction_states_at_300_K_per_cm3": 9e+19, "conduction_bottom_at": "X", "distance_to_the_next_conduction_band_eV": 0.44, "hole_mass_mₑ": 0.65, "hole_density_of_states_mass_mₑ": 3.3, "effective_density_of_valence_states_at_300_K_per_cm3": 1.5e+20, "valence_top_at": "Γ", "distance_to_the_next_valence_band_eV": 0.0}, "structure": {"cell": {"a": 6.072}, "sites": [["Hf", "4a", 0, 0, 0], ["Pt", "4c", 0.25, 0.25, 0.25], ["Si", "4b", 0.5, 0.5, 0.5]], "relaxed_in": "r²SCAN", "starting_structure": "a calculated one from the Alexandria database"}, "ground_state": {"method": "r²SCAN", "program": "dft", "energy_above_hull_meV_per_atom": 54, "magnetic_order": "none"}, "notes_on_the_results": {"notes": ["Three bands meet at the valence top, to within 5 meV.", "The remaining notes are on the crystal's structure and ground state.", "The crystal lies 54 meV per atom above another structure of this formula, a measured one (COD 1522277) in space group Pnma."]}, "run_times": {"this_property": ["r²SCAN single point with band energies, 7 runs (3 atoms, 6×6×6 k-mesh): from 2 s (bands at 1 k-point) to 9 s (bands at 320 k-points) on 4 vCPUs, summing to 38 s.", "BoltzTraP2, band interpolation and Boltzmann transport (3 atoms, 5 bands, 664 irreducible k-points): 43 s on 4 vCPUs (AMD EPYC).", "Together these used 5.4 vCPU-minutes."]}}